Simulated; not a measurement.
{"formula": "Y4GaAlO", "space_group": "Cmcm", "property": "electric field gradients and quadrupole couplings", "method": {"name": "r²SCAN", "program": "dft", "known_error": "In our tests on 74 crystals, 83 quadrupole couplings of various elements lay typically 10% from the measured ones, and within 25% four times in five, though small ones can be far off."}, "notes": ["The gradients are for atoms at rest. Vzz is the tensor's principal value of largest size. A coupling is the size of eQVzz/h, for the isotope's tabulated quadrupole moment Q (Stone, IAEA, INDC(NDS)-0833, 2021). A site's number counts its element's sites in the structure's order."], "caution": "Some of these results are doubtful; see the notes after them.", "structure": {"cell": {"a": 6.442, "b": 15.924, "c": 6.444}, "sites": [["Y", "4c", 0, 0.0727, 0.25], ["Y", "4c", 0, 0.4187, 0.25], ["Y", "8d", 0.25, 0.25, 0], ["Ga", "4c", 0, 0.8837, 0.25], ["Al", "4c", 0, 0.6126, 0.25], ["O", "4c", 0, 0.2552, 0.25]], "relaxed_in": "r²SCAN", "starting_structure": "a calculated one from the Alexandria database"}, "values": {"sites": {"Y1": {"Vzz_1e21_V_per_m2": 3.35, "asymmetry": 0.4}, "Y2": {"Vzz_1e21_V_per_m2": -0.69, "asymmetry": 0.8}, "Y3": {"Vzz_1e21_V_per_m2": -6.84, "asymmetry": 0.43}, "Ga": {"Vzz_1e21_V_per_m2": -2.8, "asymmetry": 0.18, "isotope": "69Ga", "quadrupole_coupling_size_MHz": 11.6, "highest_NQR_line_MHz": 5.82}, "Al": {"Vzz_1e21_V_per_m2": -0.74, "asymmetry": 0.21, "Vzz_axis": "along b (towards a neighbouring Y)", "isotope": "27Al", "quadrupole_coupling_size_MHz": 2.61, "highest_NQR_line_MHz": 0.775}, "O": {"Vzz_1e21_V_per_m2": 4.36, "asymmetry": 0.01, "isotope": "17O", "quadrupole_coupling_size_MHz": 2.7, "highest_NQR_line_MHz": 0.809}}}, "ground_state": {"method": "r²SCAN", "program": "dft", "energy_above_hull_meV_per_atom": 79, "magnetic_order": "none"}, "notes_on_the_results": {"notes": ["By Löwdin's projections, Al's p orbital along the axis of Vzz holds 0.95 electrons, and the two across it 0.91 each on average. These counts move charge from anions to cations, so they compare only between sites with like neighbours, and to about 0.03 electron. In our tests an imbalance of under 0.2 electron followed the gradient poorly.", "At Y1, Y2, Y3, Ga and O, a coarser mesh of k-points may change the gradient by up to a quarter, or by 0.04 × 10²¹ V/m² where it is small.", "Where the asymmetry is near 1, Vzz's sign and axis say little."]}, "run_times": {"this_property": ["r²SCAN single point with electric field gradients, 2 runs (14 atoms): 7 s (288 k-points) and 12 s (560 k-points) on 16 vCPUs (AMD EPYC).", "r²SCAN single point (14 atoms, 288 k-points): 26 s on 16 vCPUs (Intel Xeon).", "Together these used 12 vCPU-minutes."]}}